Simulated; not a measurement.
{"formula": "Sc2HfPd3", "space_group": "Cmmm", "property": "Bader charges", "method": {"name": "r²SCAN, with Bader's analysis of the density", "program": "our DFT code", "known_error": "In our tests on over 100 crystals, our DFT code's and VASP's mean charges of an element differed by 0.01 e in the median, and by about 0.3 e at most, in perchlorates, where our DFT code's match a calculation with all the electrons."}, "notes": ["Sites are numbered by element in the order of the structure's list, and are given only where an element's atoms differ by 0.05 e or more.", "A Bader charge is not an oxidation state: in a salt it's usually smaller, and in an alloy it also counts how the atoms share the space.", "Our own script averages the atoms' charges, and gives any maximum of the density on a bond between two like atoms of a non-metal or metalloid to those atoms.", "Electrons between the atoms, as in an electride, count as an atom's unless the density has a maximum there.", "The values leave out spin–orbit coupling."], "values": {"mean_charges_e": {"Sc": 1.6, "Hf": 1.67, "Pd": -1.62}, "charges_of_unlike_sites_e": {"Pd1": -1.52, "Pd2": -1.67}, "mean_basin_volumes_Å3": {"Sc": 11.2, "Hf": 13.7, "Pd": 24.3}}, "structure": {"cell": {"a": 4.652, "b": 14.303, "c": 3.274}, "sites": [["Sc", "4i", 0, 0.3299, 0], ["Hf", "2a", 0, 0, 0], ["Pd", "2c", 0.5, 0, 0.5], ["Pd", "4j", 0, 0.1547, 0.5]], "relaxed_in": "r²SCAN", "starting_structure": "a calculated one from the Alexandria database"}, "ground_state": {"method": "r²SCAN", "program": "our DFT code", "energy_above_hull_meV_per_atom": 24, "magnetic_order": "none"}, "run_times": {"this_property": ["Our DFT code, r²SCAN single point with Bader charges (6 atoms, 864 k-points): 22 s on 4 vCPUs (AMD EPYC)."]}}